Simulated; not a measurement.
{"material": "amorphous SiO₂/largely crystalline HfO₂ with an oxide layer of 50% Cs and 50% Gd", "family": "dipole layers between amorphous silica and largely crystalline hafnia", "design": {"dopant": "Gd", "codopant": "Cs", "share": 50}, "added_cations_1e14_per_cm2": {"Cs": 3.63, "Gd": 3.63}, "method": "Learned potentials made this structure. NEP89 quenched the two films, and PET-MAD relaxed them, and then, with every mass set to 25 u, melted the middle of the stack at 5000 K, held it at 3200 K for 4.5 ps, cooled it to 1400 K in 9 ps and then to 100 K, and relaxed it. r²SCAN in VASP at 420 eV (PAW, Γ point, dipole correction) then relaxed it for up to 12 steps, towards 0.12 eV/Å. Atoms tagged 0 stayed where the potentials put them, and those tagged 2 moved as one body. A threshold shift is the vacuum step of a blank, which is the same stack with a layer of HfO₂, less this stack's. The learned potential is poor for open 4f shells, so it melted Y in place of Gd, and only the DFT relaxation tells the two apart. There Gd is trivalent, with its 4f electrons held in the core, so their levels are left out of the gap. Our DFT code has no PAW file of Eu, Gd or Yb with 4f in the core, so VASP calculated these cells. The undoped ones are our DFT code's.", "check_against_measurements": "This method missed its check: for six elements, differences between mean shifts were 0.32 V off, where 0.25 was allowed and predicting no change gives 0.44. That supports a large change's direction, and not its size. The other quantities are unchecked. No measured shift was compared for Cs. Measured with Gd alone, in other stacks: about −0.35 V from a cap of unknown dose, though +0.11 V without the gate's silicon overlayer (Caraveo-Frescas et al., Applied Physics Letters, 2012).", "limits": "There is no silicon channel, gate metal or fixed charge, and the layer was put at the interface by hand. The potentials have no explicit long-range electrostatics. PET-MAD's energies favour large dipoles more than r²SCAN's do, so it probably exaggerates differences between layers. The slab's free faces can set its gap. The melt's height is fixed by an assumed volume for each oxide, which the added thickness mostly repeats.", "note": "This is one small glass. Its step scatters from glass to glass by 0.6 to 1.2 V, depending on the layer, so only the mean of many is a prediction. A state's shares are of its weight inside VASP's PAW spheres, and another division would give other shares.", "zero_of_the_shifts": "The blank only adds HfO₂ to HfO₂, which should shift nothing, yet its vacuum step lies 0.26 ± 0.05 V from that of the stack with no layer, for an unknown cause. So the zero of these shifts is unsure by about that much, and those from the blank were mostly more negative than the measured ones.", "threshold_shift_of_all_cells_V": {"mean": -1.103, "standard_error": 0.09, "cells": 126, "mean_from_the_stack_with_no_layer": -0.842}, "r2SCAN": {"vacuum_step_hafnia_less_silica_eV": -1.031, "slab_gap_eV": 3.291, "highest_filled_state_shares": {"Si": 0.01, "O": 0.98, "Hf": 0.0, "Cs": 0.01, "Gd": 0.0}, "lowest_empty_state_shares": {"Si": 0.0, "O": 0.15, "Hf": 0.83, "Cs": 0.0, "Gd": 0.02}, "threshold_shift_V": -0.99, "largest_force_left_eV_per_angstrom": 0.14, "dopants": {"Cs": {"effective_coordination_number": 4.8, "oxygen_bond_angstrom": 3.048, "share_of_its_oxygens_on_Si": 0.76, "share_of_its_oxygens_on_Hf": 0.29}, "Gd": {"effective_coordination_number": 4.7, "oxygen_bond_angstrom": 2.255, "share_of_its_oxygens_on_Si": 0.5, "share_of_its_oxygens_on_Hf": 0.5}}, "Si_O_Si_bridges": 42, "oxygens_on_one_Si": 12, "O_O_bonds": 0}, "structure_from_the_learned_potentials": {"cell_angstrom": [10.5, 10.5, 30.0], "elements": "Si O O Si O O Si O O O O O O O O O O O Si Si O Si O O O O Si Si O O Si O O Si Si O Si O Si Si O O O O Si Si O O O O O O O Si Si O O O Si Si Si O O Si O O O Si O O O Si O Hf Hf O Hf O O O Hf O O Hf O O O O O O Hf Hf Hf O O O O Hf O Hf Hf O O Hf Hf O O Hf O Hf Hf O Hf O Hf O Hf O O O O O Hf O O Hf O O O Hf O O O O O O O O O O O Hf O Hf Cs O O O Cs O Gd Cs Gd O Cs O O Gd O Gd", "tags": "1101100101110010011011110110010001000101000001111001001000110110100010101112221221122122211212112222111212211222211211112211221211212112212211121111111111111111", "positions_angstrom": [[3.613, 9.881, 11.504], [3.31, 6.65, 9.893], [6.627, 9.704, 5.466], [1.068, 1.104, 11.34], [8.537, 6.402, 11.718], [6.718, 4.893, 7.66], [4.509, 2.993, 8.373], [5.871, 2.952, 9.278], [7.6, 8.615, 7.758], [6.954, 5.946, 16.265], [5.662, 6.855, 12.175], [7.013, 8.029, 10.312], [5.556, 5.339, 5.323], [1.045, 4.351, 5.984], [4.164, 9.844, 9.959], [8.348, 3.036, 8.323], [1.243, 9.675, 5.597], [7.593, 4.659, 10.226], [8.955, 5.57, 10.339], [0.204, 8.68, 6.373], [2.823, 8.47, 11.828], [5.489, 8.226, 13.15], [2.781, 0.683, 11.868], [0.902, 7.721, 10.217], [4.457, 6.346, 7.442], [10.236, 4.604, 10.255], [2.209, 7.167, 10.994], [7.862, 9.688, 6.543], [9.864, 2.401, 6.286], [1.627, 2.667, 10.859], [4.021, 10.445, 8.483], [7.293, 3.114, 5.875], [2.915, 6.08, 5.35], [0.368, 3.087, 9.876], [3.371, 5.82, 8.505], [4.822, 3.277, 6.794], [7.117, 3.914, 8.904], [9.221, 9.176, 9.891], [1.555, 5.878, 6.239], [7.2, 7.337, 11.778], [3.652, 4.265, 8.923], [3.831, 10.454, 5.362], [1.917, 5.953, 7.82], [3.85, 1.557, 8.572], [6.113, 4.17, 6.321], [2.368, 1.699, 17.124], [8.901, 6.658, 9.118], [7.945, 9.142, 19.079], [4.944, 9.619, 12.452], [1.891, 1.73, 6.215], [5.171, 9.845, 7.501], [0.23, 0.865, 12.657], [8.015, 0.734, 7.031], [0.844, 2.901, 6.72], [8.276, 5.885, 17.134], [9.223, 9.119, 5.865], [2.683, 10.059, 7.647], [0.941, 3.118, 8.333], [0.333, 9.111, 9.584], [8.183, 8.131, 9.186], [2.395, 0.167, 6.16], [1.956, 6.173, 12.208], [9.131, 7.288, 17.244], [8.362, 2.306, 6.852], [1.135, 10.35, 10.178], [4.749, 7.971, 5.443], [0.517, 7.113, 5.982], [4.431, 6.442, 5.828], [7.166, 8.434, 13.041], [0.293, 8.938, 7.98], [9.985, 1.827, 10.268], [5.069, 9.499, 5.902], [10.407, 0.415, 20.906], [6.627, 2.192, 20.566], [9.063, 0.483, 19.073], [3.723, 9.169, 22.858], [4.841, 7.421, 23.147], [6.206, 0.418, 24.619], [5.19, 9.125, 18.962], [3.722, 5.674, 22.858], [4.838, 0.42, 23.144], [7.903, 5.74, 18.812], [10.383, 3.912, 20.981], [7.504, 9.163, 24.247], [3.723, 2.172, 22.856], [10.365, 7.439, 21.02], [8.974, 5.667, 22.858], [6.25, 2.164, 22.66], [8.648, 0.414, 24.669], [7.654, 0.457, 20.71], [9.104, 7.508, 19.367], [2.256, 9.168, 24.251], [1.196, 5.658, 20.621], [3.399, 3.922, 24.67], [5.113, 5.744, 19.04], [5.186, 2.075, 19.204], [8.648, 3.912, 24.668], [4.838, 3.922, 23.144], [8.653, 7.416, 24.675], [7.501, 2.163, 24.245], [3.907, 0.364, 19.221], [0.001, 9.085, 18.986], [3.8, 0.861, 17.178], [2.253, 2.17, 24.246], [3.861, 7.525, 19.314], [0.957, 3.92, 24.62], [8.975, 9.163, 22.858], [1.296, 9.232, 20.542], [4.666, 7.881, 14.467], [10.092, 7.415, 23.15], [10.088, 3.915, 23.145], [1.004, 9.158, 22.667], [7.503, 5.664, 24.247], [2.428, 0.478, 20.727], [6.522, 9.195, 20.559], [3.405, 7.422, 24.677], [1.238, 2.172, 20.488], [9.255, 4.565, 17.042], [7.632, 7.362, 20.8], [5.122, 0.305, 21.003], [6.252, 9.162, 22.663], [6.211, 7.416, 24.621], [4.109, 3.766, 19.121], [0.106, 5.672, 18.98], [6.207, 3.918, 24.619], [2.253, 5.67, 24.25], [2.666, 9.187, 18.978], [1.0, 2.164, 22.662], [5.173, 3.957, 20.984], [9.172, 3.876, 19.163], [6.251, 5.665, 22.662], [2.385, 7.31, 20.657], [1.001, 5.664, 22.665], [1.32, 0.53, 16.729], [3.006, 5.535, 15.164], [3.399, 0.421, 24.669], [8.972, 2.163, 22.855], [2.406, 4.089, 20.299], [0.962, 7.415, 24.626], [0.957, 0.42, 24.62], [7.932, 2.235, 18.888], [6.485, 5.681, 20.552], [5.102, 7.435, 21.016], [10.089, 0.414, 23.145], [3.747, 3.783, 12.388], [2.568, 2.086, 18.821], [7.712, 4.002, 20.652], [10.419, 2.228, 18.992], [6.364, 9.932, 16.296], [4.451, 3.87, 17.239], [2.484, 7.248, 14.066], [7.854, 0.727, 11.594], [0.233, 9.194, 16.793], [1.039, 7.447, 15.623], [9.895, 2.189, 15.078], [2.981, 6.425, 17.851], [9.099, 0.089, 17.146], [4.768, 5.728, 16.475], [1.854, 3.13, 16.546], [1.401, 5.404, 16.698]]}, "structure_after_r2SCAN": {"cell_angstrom": [10.5, 10.5, 30.0], "elements": "Si O O Si O O Si O O O O O O O O O O O Si Si O Si O O O O Si Si O O Si O O Si Si O Si O Si Si O O O O Si Si O O O O O O O Si Si O O O Si Si Si O O Si O O O Si O O O Si O Hf Hf O Hf O O O Hf O O Hf O O O O O O Hf Hf Hf O O O O Hf O Hf Hf O O Hf Hf O O Hf O Hf Hf O Hf O Hf O Hf O O O O O Hf O O Hf O O O Hf O O O O O O O O O O O Hf O Hf Cs O O O Cs O Gd Cs Gd O Cs O O Gd O Gd", "tags": "1101100101110010011011110110010001000101000001111001001000110110100010101112221221122122211212112222111212211222211211112211221211212112212211121111111111111111", "positions_angstrom": [[3.698, 9.902, 11.476], [3.32, 6.664, 9.877], [6.627, 9.704, 5.466], [1.14, 1.102, 11.343], [8.593, 6.407, 11.717], [6.718, 4.893, 7.66], [4.509, 2.993, 8.373], [5.878, 2.949, 9.266], [7.6, 8.615, 7.758], [7.321, 6.315, 16.053], [5.765, 6.948, 12.298], [7.022, 7.98, 10.295], [5.556, 5.339, 5.323], [1.045, 4.351, 5.984], [4.239, 9.853, 9.945], [8.348, 3.036, 8.323], [1.243, 9.675, 5.597], [7.617, 4.672, 10.213], [8.985, 5.574, 10.326], [0.204, 8.68, 6.373], [2.914, 8.496, 11.746], [5.676, 8.375, 13.19], [2.831, 0.68, 11.837], [0.921, 7.74, 10.226], [4.457, 6.346, 7.442], [10.268, 4.607, 10.256], [2.239, 7.176, 10.982], [7.862, 9.688, 6.543], [9.864, 2.401, 6.286], [1.657, 2.66, 10.846], [4.021, 10.445, 8.483], [7.293, 3.114, 5.875], [2.915, 6.08, 5.35], [0.39, 3.088, 9.876], [3.371, 5.82, 8.505], [4.822, 3.277, 6.794], [7.117, 3.914, 8.904], [9.221, 9.17, 9.899], [1.555, 5.878, 6.239], [7.285, 7.38, 11.787], [3.652, 4.265, 8.923], [3.831, 10.454, 5.362], [1.917, 5.953, 7.82], [3.85, 1.557, 8.572], [6.113, 4.17, 6.321], [2.71, 2.082, 16.931], [8.933, 6.658, 9.098], [8.328, 9.599, 18.925], [5.014, 9.695, 12.454], [1.891, 1.73, 6.215], [5.171, 9.845, 7.501], [0.331, 0.91, 12.689], [8.015, 0.734, 7.031], [0.844, 2.901, 6.72], [8.618, 6.301, 16.958], [9.223, 9.119, 5.865], [2.683, 10.059, 7.647], [0.941, 3.118, 8.333], [0.334, 9.116, 9.586], [8.193, 8.121, 9.176], [2.395, 0.167, 6.16], [1.994, 6.233, 12.236], [9.414, 7.734, 17.081], [8.362, 2.306, 6.852], [1.138, 10.361, 10.176], [4.749, 7.971, 5.443], [0.517, 7.113, 5.982], [4.431, 6.442, 5.828], [7.334, 8.57, 12.972], [0.293, 8.938, 7.98], [9.985, 1.844, 10.258], [5.069, 9.499, 5.902], [10.792, 0.866, 20.696], [6.985, 2.647, 20.363], [9.419, 0.943, 18.911], [4.138, 9.63, 22.642], [5.255, 7.882, 22.931], [6.62, 0.879, 24.403], [5.559, 9.574, 18.77], [4.136, 6.136, 22.642], [5.253, 0.881, 22.928], [8.245, 6.158, 18.629], [10.769, 4.377, 20.783], [7.919, 9.624, 24.032], [4.138, 2.633, 22.64], [10.75, 7.901, 20.819], [9.388, 6.128, 22.643], [6.664, 2.625, 22.445], [9.063, 0.875, 24.454], [8.016, 0.918, 20.507], [9.465, 7.95, 19.187], [2.67, 9.629, 24.036], [1.576, 6.124, 20.425], [3.814, 4.383, 24.455], [5.474, 6.185, 18.846], [5.536, 2.526, 19.011], [9.063, 4.373, 24.452], [5.253, 4.384, 22.928], [9.068, 7.877, 24.46], [7.915, 2.624, 24.029], [4.276, 0.809, 19.033], [0.365, 9.517, 18.789], [4.159, 1.266, 16.989], [2.668, 2.631, 24.031], [4.223, 7.972, 19.149], [1.372, 4.382, 24.404], [9.39, 9.624, 22.642], [1.666, 9.687, 20.337], [4.941, 8.119, 14.578], [10.507, 7.876, 22.934], [10.503, 4.376, 22.929], [1.419, 9.62, 22.451], [7.918, 6.126, 24.032], [2.8, 0.948, 20.516], [6.894, 9.644, 20.357], [3.819, 7.884, 24.462], [1.609, 2.625, 20.278], [9.636, 5.001, 16.891], [8.005, 7.795, 20.592], [5.505, 0.757, 20.797], [6.666, 9.623, 22.447], [6.626, 7.877, 24.405], [4.468, 4.219, 18.928], [0.431, 6.142, 18.825], [6.622, 4.38, 24.403], [2.667, 6.132, 24.034], [3.048, 9.631, 18.827], [1.414, 2.625, 22.447], [5.555, 4.409, 20.778], [9.522, 4.326, 19.011], [6.666, 6.127, 22.446], [2.764, 7.761, 20.488], [1.416, 6.125, 22.449], [1.666, 0.899, 16.577], [3.282, 5.828, 15.074], [3.814, 0.883, 24.453], [9.387, 2.624, 22.639], [2.76, 4.546, 20.07], [1.376, 7.876, 24.41], [1.372, 0.881, 24.404], [8.293, 2.697, 18.719], [6.854, 6.126, 20.347], [5.492, 7.891, 20.811], [10.504, 0.876, 22.929], [3.346, 3.542, 13.082], [2.915, 2.527, 18.605], [8.08, 4.456, 20.48], [10.775, 2.692, 18.808], [6.699, 10.39, 16.115], [4.74, 4.294, 17.05], [2.678, 7.493, 13.972], [7.921, 0.838, 11.664], [0.5, 9.596, 16.565], [1.269, 7.708, 15.533], [10.091, 2.599, 14.981], [3.289, 6.834, 17.764], [9.396, 0.556, 16.991], [5.101, 6.205, 16.305], [2.19, 3.459, 16.259], [1.665, 5.738, 16.638]]}, "run_times": ["melt and quench of 2 cells with the learned potential PET-MAD, 64 runs (160 atoms): 2,176 to 5,678 s each on 4 vCPUs (AMD EPYC, Intel Xeon).", "r²SCAN relaxation in VASP, 126 runs (160 atoms): 1,190 to 7,216 s each on 16 vCPUs (AMD EPYC, Intel Xeon).", "HSE06 single point in VASP, 4 runs (160 atoms): 1,273 to 1,780 s each on 16 vCPUs (AMD EPYC, Intel Xeon)."]}